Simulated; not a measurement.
{"formula": "Dy2S3", "space_group": "Pnma", "property": "electric field gradients and quadrupole couplings", "method": {"name": "r²SCAN", "program": "our DFT code", "known_error": "In our tests on 74 crystals, 83 quadrupole couplings of various elements lay typically 10% from the measured ones, and within 25% four times in five, though small ones can be far off."}, "notes": ["The gradients are for atoms at rest. Vzz is the tensor's principal value of largest size. A coupling is the size of eQVzz/h, for the isotope's tabulated quadrupole moment Q (Stone, IAEA, INDC(NDS)-0833, 2021). A site's number counts its element's sites in the structure's order.", "Any hyperfine field from the 4f moments of Dy is left out.", "The remaining notes are on the crystal's structure and ground state.", "A real form can lie above another if it is made at high pressure or temperature. DFT can also misrank two forms, as r²SCAN puts rutile above anatase, and hcp Co above bcc.", "Dy is calculated as trivalent, with its 4f electrons held in the core, so their moment and levels are left out. Its PAW file is pslibrary's, regenerated with an added f projector that was set by agreement with VASP."], "caution": "Some of these results are doubtful; see the notes after them.", "structure": {"cell": {"a": 10.617, "b": 3.862, "c": 10.468}, "sites": [["Dy", "4c", 0.0102, 0.25, 0.1866], ["Dy", "4c", 0.1918, 0.25, 0.5039], ["S", "4c", 0.1191, 0.25, 0.9444], ["S", "4c", 0.2727, 0.25, 0.1955], ["S", "4c", 0.4539, 0.25, 0.873]], "relaxed_in": "r²SCAN", "starting_structure": "a measured one from the Crystallography Open Database"}, "values": {"sites": {"Dy1": {"Vzz_1e21_V_per_m2": null}, "Dy2": {"Vzz_1e21_V_per_m2": null}, "S1": {"Vzz_1e21_V_per_m2": -3.03, "asymmetry": 0.44, "Vzz_axis": "towards a neighbouring Dy", "isotope": "33S", "quadrupole_coupling_size_MHz": 5.09, "highest_NQR_line_MHz": 2.63}, "S2": {"Vzz_1e21_V_per_m2": 1.98, "asymmetry": 0.3, "Vzz_axis": "at 56° to its shortest bond (to Dy)", "isotope": "33S", "quadrupole_coupling_size_MHz": 3.32, "highest_NQR_line_MHz": 1.68}, "S3": {"Vzz_1e21_V_per_m2": -2.5, "asymmetry": 0.17, "Vzz_axis": "towards a neighbouring Dy", "isotope": "33S", "quadrupole_coupling_size_MHz": 4.19, "highest_NQR_line_MHz": 2.11}}}, "ground_state": {"method": "r²SCAN", "program": "our DFT code", "energy_above_hull_meV_per_atom": 7, "magnetic_order_without_4f_moments": "none"}, "notes_on_the_results": {"notes": ["In 10²¹ V/m², Vzz comes out as +6.22 (asymmetry 0.37) at Dy1 and −6.24 (asymmetry 0.09) at Dy2. That isn't given as a value, since the 4f electrons are frozen as a round shell, which leaves out their own gradient.", "By Löwdin's projections, S1's p orbital along the axis of Vzz holds 1.62 electrons, and the two across it 1.57 each on average; S2's p orbital along the axis of Vzz holds 1.57 electrons, and the two across it 1.60 each on average; S3's p orbital along the axis of Vzz holds 1.63 electrons, and the two across it 1.57 each on average. These counts move charge from anions to cations, so they compare only between sites with like neighbours, and to about 0.03 electron. In our tests an imbalance of under 0.2 electron followed the gradient poorly.", "The remaining notes are on the crystal's structure and ground state.", "The crystal lies 7 meV per atom above another structure of this formula, one built by analogy with a form of Tm₂S₃, in space group Ia-3.", "At its size, the gap in r²SCAN is typically 20 to 40% too narrow, by our tests, and can be under half the real one."]}, "run_times": {"this_property": ["Our DFT code, r²SCAN single point with electric field gradients (20 atoms, 90 k-points): 22 s on 4 vCPUs (AMD EPYC).", "Our DFT code, r²SCAN single point (20 atoms, 90 k-points): 37 s on 4 vCPUs (AMD EPYC).", "Together these used 3.9 vCPU-minutes."]}}